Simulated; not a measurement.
{"formula": "Cs2Hg3I8·H2O", "space_group": "Cm", "property": "surface energy and band edges", "of": {"face": "(1 1 -1)", "terminations": ["half a plane of I, with CsIH at 0.87 Å beneath it as cut", "half a plane of I, with I at 0.21 Å and I at 0.97 Å beneath it as cut"]}, "method": {"name": "r²SCAN+rVV10 on a slab", "program": "dft"}, "notes": ["The cut leaves half of one plane on each side, and a face that ends in a whole plane can have very different values.", "The cut breaks 7.0 Cs–I (3.93 to 4.16 Å) and 1.0 Hg–I (2.87 to 2.90 Å) bonds per nm², for the two new faces together.", "The slab's two sides differ, so its energy and stress are their means, and any pair of numbers is in the order of the terminations.", "The slab is bare and stoichiometric. A learned potential (PET-OMat) chose its cut.", "The values leave out spin–orbit coupling.", "The remaining notes are on the crystal's structure and ground state.", "The gap of a halide in r²SCAN+rVV10 is typically 25 to 35% too narrow, by our tests.", "With spin–orbit coupling a gap in r²SCAN+rVV10 is usually too narrow, so it needn't be nearer the real one than the gap without."], "caution": "Some of these results are doubtful; see the notes after them.", "values": {"mean_surface_energy_J_per_m2": null, "ionisation_energy_eV": null, "electron_affinity_eV": null}, "structure": {"cell": {"a": 7.401, "b": 21.71, "c": 7.627, "beta": 107.65}, "sites": [["Cs", "4b", 0, 0.1235, 0], ["Hg", "2a", 0.2378, 0, 0.5642], ["Hg", "4b", 0.3556, 0.1955, 0.6394], ["O", "2a", 0.8173, 0, 0.8069], ["H", "2a", 0.6923, 0, 0.8232], ["H", "2a", 0.7929, 0, 0.6747], ["I", "2a", 0.3709, 0, 0.9392], ["I", "2a", 0.8806, 0, 0.3261], ["I", "4b", 0.0091, 0.3045, 1.0119], ["I", "4b", 0.4544, 0.0976, 0.444], ["I", "4b", 0.4495, 0.3103, 0.4946]], "relaxed_in": "r²SCAN+rVV10", "starting_structure": "a measured one from the Crystallography Open Database", "slab": {"atoms": 96, "thickness_A": 17.5, "surface_cell": {"a": 11.47, "b": 17.75, "gamma": 79.3}}}, "ground_state": {"method": "r²SCAN+rVV10", "program": "dft", "energy_above_hull_meV_per_atom": 0, "magnetic_order": "none"}, "notes_on_the_results": {"notes": ["As cut, the slab has an electric field inside, from a polar cut or from charge that passes between its sides, and it wasn't relaxed. Another termination of this face needn't have one. Such a field tilts a slab's levels, and makes its energy depend on its thickness. So its figures are unreliable, and none is given as a value."], "on_the_method": {"known_error": "None applies, since it gives no value."}}, "run_times": {"this_property": ["The learned potential PET-OMat, first guess at the structure, which DFT may not use (16 atoms): 8 s on 4 vCPUs (AMD EPYC).", "The learned potential PET-OMat, screening and relaxations of candidate slabs, 5 runs (at most 128 atoms): from 85 s (1 face) to 6.7 min (14 faces) on 16 vCPUs, summing to 15 min.", "r²SCAN+rVV10 single point, 19 runs: from 23 s (32 atoms, 16 k-points) to 16 min (96 atoms, 20 k-points, cell with vacuum) on 16 vCPUs (Intel Xeon), summing to 74 min.", "r²SCAN+rVV10 single point, 7 runs (16 atoms): from 30 s (24 k-points) to 83 s (28 k-points) on 4 vCPUs (Intel Xeon), summing to 6.9 min.", "r²SCAN+rVV10 relaxation in a fixed cell, 2 runs (9 k-points, cell with vacuum): 28 s (16 atoms, 8 steps) and 60 s (32 atoms, 7 steps) on 16 vCPUs (Intel Xeon).", "r²SCAN+rVV10 single point with band energies (32 atoms, 9 k-points, bands at 20 k-points, cell with vacuum): 78 s on 16 vCPUs (Intel Xeon).", "r²SCAN+rVV10 single point with band energies, 2 runs (16 atoms, bands at 1 k-point): 21 s (15 k-points) and 52 s (20 k-points) on 4 vCPUs (Intel Xeon).", "HSE06 single point with band energies (16 atoms, 20 k-points, bands at 2 k-points): 46 s on 32 vCPUs (Intel Xeon).", "HSE06 single point (16 atoms, 4 k-points, cell with vacuum): 34 s on 16 vCPUs (Intel Xeon).", "Together these used 26 vCPU-hours.", "These runs were for 9 cuts of its faces together."]}}